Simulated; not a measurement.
{"material": "amorphous SiO₂/largely crystalline HfO₂ with an oxide layer of 50% Tm and 50% Y", "family": "dipole layers between amorphous silica and largely crystalline hafnia", "design": {"dopant": "Y", "codopant": "Tm", "share": 50}, "added_cations_1e14_per_cm2": {"Tm": 3.63, "Y": 3.63}, "method": "Learned potentials made this structure. NEP89 quenched the two films, and PET-MAD relaxed them, and then, with every mass set to 25 u, melted the middle of the stack at 5000 K, held it at 3200 K for 4.5 ps, cooled it to 1400 K in 9 ps and then to 100 K, and relaxed it. r²SCAN in our DFT code at 500 eV (PAW, Γ point, dipole correction) then relaxed it for up to 12 steps, towards 0.12 eV/Å. Atoms tagged 0 stayed where the potentials put them, and those tagged 2 moved as one body. The undoped stacks' and crystalline oxides' values were calculated beforehand in our DFT code, with the same PAW files. A threshold shift is the vacuum step of a blank, which is the same stack with a layer of HfO₂, less this stack's. The learned potential is poor for open 4f shells, so it melted Lu in place of Tm, and only the DFT relaxation tells the two apart. There Tm is trivalent, with its 4f electrons held in the core, so their levels are left out of the gap.", "check_against_measurements": "This method missed its check: for six elements, differences between mean shifts were 0.32 V off, where 0.25 was allowed and predicting no change gives 0.44. That supports a large change's direction, and not its size. The other quantities are unchecked. No measured shift was compared for Tm. Measured with Y alone, in other stacks: −0.14 V for 0.1 nm of its oxide, and −0.22 V for 0.7 nm (Zheng et al., IEEE Transactions on Electron Devices, 2022).", "limits": "There is no silicon channel, gate metal or fixed charge, and the layer was put at the interface by hand. The potentials have no explicit long-range electrostatics. PET-MAD's energies favour large dipoles more than r²SCAN's do, so it probably exaggerates differences between layers. The slab's free faces can set its gap. The melt's height is fixed by an assumed volume for each oxide, which the added thickness mostly repeats.", "note": "This is one small glass. Its step scatters from glass to glass by 0.6 to 1.2 V, depending on the layer, so only the mean of many is a prediction. A state's shares are as our DFT code divides it among the atoms, and another division would give other shares.", "caution": "Some of these results are doubtful; see the notes after them.", "zero_of_the_shifts": "The blank only adds HfO₂ to HfO₂, which should shift nothing, yet its vacuum step lies 0.26 ± 0.05 V from that of the stack with no layer, for an unknown cause. So the zero of these shifts is unsure by about that much, and those from the blank were mostly more negative than the measured ones.", "threshold_shift_of_all_cells_V": {"mean": -0.305, "standard_error": 0.077, "cells": 127, "mean_from_the_stack_with_no_layer": -0.043}, "r2SCAN": {"vacuum_step_hafnia_less_silica_eV": -0.963, "slab_gap_eV": 3.66, "highest_filled_state_shares": {"O": 0.95, "Si": 0.0, "Hf": 0.02, "Tm": 0.01, "Y": 0.02}, "lowest_empty_state_shares": {"O": 0.45, "Si": 0.0, "Hf": 0.55, "Tm": 0.0, "Y": 0.0}, "threshold_shift_V": -0.327, "largest_force_left_eV_per_angstrom": 0.061, "dopants": {"Tm": {"effective_coordination_number": 5.08, "oxygen_bond_angstrom": 2.201, "share_of_its_oxygens_on_Si": 0.37, "share_of_its_oxygens_on_Hf": 0.63}, "Y": {"effective_coordination_number": 4.98, "oxygen_bond_angstrom": 2.267, "share_of_its_oxygens_on_Si": 0.53, "share_of_its_oxygens_on_Hf": 0.58}}, "Si_O_Si_bridges": 42, "oxygens_on_one_Si": 12, "O_O_bonds": 0}, "structure_from_the_learned_potentials": {"cell_angstrom": [10.5, 10.5, 29.0], "elements": "O Si O Si O O O Si Si Si Si O O O O O O O Si O O O O O O O O Si Si O O O Si Si Si Si O O O O O Si O Si Si O O Si O O O Si Si Si O O Si O O O O O O O O O O Si Si O O Si O O O Hf Hf O O O O Hf Hf O O Hf O O O Hf Hf O Hf O O O O O O Hf Hf Hf O Hf Hf O O O O O O O O O Hf Hf Hf O O O O Hf Hf O O O Hf O O Hf O Hf Hf O Hf O O O O Hf O O O O O O O O Tm O Y Tm O O O O O Y Tm O Y O Y Tm", "tags": "00011100100010000111001100100010110000110000111000011111110011111011111012211122112222122111112111222211121111111112222122222211112121212212222211111111111111111111", "positions_angstrom": [[5.39, 8.342, 5.75], [2.246, 3.444, 5.834], [2.34, 6.485, 7.818], [3.615, 8.81, 10.882], [9.156, 5.254, 10.559], [9.334, 1.54, 12.217], [1.194, 2.421, 5.116], [0.856, 8.887, 6.333], [8.934, 4.12, 9.422], [4.861, 2.137, 6.449], [2.404, 6.354, 6.189], [0.125, 1.775, 7.442], [9.396, 9.88, 10.55], [1.341, 10.381, 5.895], [5.27, 7.155, 8.066], [6.27, 3.005, 6.461], [5.158, 4.375, 8.309], [1.326, 4.786, 11.29], [2.088, 0.986, 10.955], [8.445, 1.957, 14.661], [3.773, 2.955, 5.542], [7.704, 4.504, 8.344], [0.13, 6.63, 12.427], [8.692, 4.085, 13.065], [3.962, 6.274, 5.82], [1.108, 8.76, 7.93], [2.596, 8.017, 9.93], [6.443, 4.4, 7.313], [5.823, 9.786, 6.364], [7.312, 9.922, 5.775], [7.15, 0.485, 10.116], [1.628, 7.661, 5.594], [8.407, 2.531, 13.176], [7.026, 1.99, 10.699], [0.986, 2.712, 8.422], [5.941, 8.342, 8.921], [6.418, 5.698, 6.321], [5.719, 9.681, 7.993], [5.12, 8.538, 10.301], [3.31, 10.436, 10.738], [4.353, 1.982, 8.0], [0.433, 1.247, 5.938], [5.031, 0.62, 5.89], [8.786, 10.09, 6.328], [9.883, 0.045, 11.969], [8.089, 7.669, 14.485], [3.559, 8.233, 12.384], [1.553, 7.498, 8.832], [9.752, 8.802, 6.065], [9.444, 0.815, 5.476], [1.853, 4.984, 5.499], [2.652, 3.874, 11.432], [0.11, 5.872, 10.992], [8.308, 9.278, 14.314], [3.847, 0.692, 13.767], [3.338, 3.807, 9.961], [3.041, 0.586, 15.227], [5.581, 2.59, 10.264], [0.121, 3.906, 9.069], [8.699, 10.322, 7.943], [7.517, 8.428, 9.317], [6.9, 9.94, 13.938], [6.905, 2.213, 12.343], [0.403, 6.785, 9.681], [1.556, 1.692, 9.575], [2.088, 3.343, 7.433], [2.543, 2.292, 11.861], [8.214, 9.922, 9.451], [4.559, 3.143, 9.136], [8.294, 2.785, 10.068], [1.479, 0.249, 15.386], [5.295, 6.881, 6.464], [8.866, 7.468, 20.106], [7.778, 0.51, 23.879], [7.45, 9.26, 22.066], [2.136, 5.639, 19.244], [3.818, 7.864, 16.694], [10.485, 9.236, 18.432], [10.219, 0.515, 23.828], [4.922, 9.266, 21.87], [7.493, 9.31, 18.703], [6.859, 4.256, 16.472], [1.088, 4.01, 22.355], [2.528, 4.009, 23.881], [4.969, 7.514, 23.828], [8.924, 5.76, 23.455], [6.318, 4.105, 20.254], [7.778, 4.01, 23.883], [2.201, 2.26, 22.067], [0.099, 2.389, 19.395], [5.381, 5.596, 19.282], [5.307, 8.77, 17.747], [3.501, 3.234, 17.494], [3.654, 10.253, 19.739], [2.528, 0.509, 23.881], [2.256, 2.221, 18.856], [8.73, 4.737, 15.909], [9.038, 1.056, 19.147], [7.45, 2.261, 22.068], [3.673, 5.759, 23.456], [3.674, 9.258, 23.455], [6.338, 4.011, 22.356], [3.441, 2.123, 15.792], [9.436, 5.594, 19.946], [9.112, 9.419, 19.786], [2.2, 9.26, 22.066], [0.948, 0.488, 20.264], [5.978, 7.411, 20.234], [10.431, 2.864, 17.42], [0.882, 4.2, 20.265], [0.147, 5.874, 18.446], [3.628, 4.346, 19.655], [6.984, 5.977, 17.878], [8.907, 3.689, 19.657], [3.788, 1.741, 20.066], [1.087, 0.51, 22.355], [8.924, 2.26, 23.456], [10.219, 4.015, 23.825], [10.173, 2.267, 21.871], [5.039, 4.511, 17.442], [7.779, 7.51, 23.88], [1.088, 7.51, 22.353], [8.924, 9.26, 23.455], [2.528, 7.508, 23.879], [10.172, 9.269, 21.869], [10.172, 5.769, 21.87], [5.598, 9.264, 19.596], [6.217, 0.58, 20.313], [4.903, 2.12, 18.589], [0.18, 4.963, 16.542], [2.2, 5.758, 22.066], [1.83, 9.294, 19.464], [6.338, 7.51, 22.355], [10.222, 6.876, 15.976], [6.337, 0.509, 22.354], [8.864, 9.738, 15.84], [7.451, 5.759, 22.069], [10.219, 7.515, 23.826], [1.506, 7.462, 20.235], [3.673, 2.259, 23.457], [4.923, 2.266, 21.872], [4.968, 4.014, 23.828], [4.969, 0.511, 23.827], [4.922, 5.769, 21.871], [3.917, 9.811, 15.786], [9.507, 9.588, 13.223], [2.301, 8.86, 17.632], [3.466, 4.503, 12.694], [9.015, 1.442, 16.545], [7.349, 2.522, 17.291], [7.201, 7.924, 16.827], [7.194, 2.318, 19.41], [0.982, 0.156, 11.773], [0.82, 4.946, 14.632], [3.726, 6.732, 18.52], [5.414, 7.547, 15.479], [2.143, 4.75, 17.352], [0.624, 8.813, 16.2], [9.258, 5.874, 14.06], [5.903, 3.855, 14.836], [4.716, 2.726, 13.591], [2.461, 7.452, 15.19], [4.929, 9.114, 13.948], [2.087, 6.204, 13.541]]}, "structure_after_r2SCAN": {"cell_angstrom": [10.5, 10.5, 29.0], "elements": "O Si O Si O O O Si Si Si Si O O O O O O O Si O O O O O O O O Si Si O O O Si Si Si Si O O O O O Si O Si Si O O Si O O O Si Si Si O O Si O O O O O O O O O O Si Si O O Si O O O Hf Hf O O O O Hf Hf O O Hf O O O Hf Hf O Hf O O O O O O Hf Hf Hf O Hf Hf O O O O O O O O O Hf Hf Hf O O O O Hf Hf O O O Hf O O Hf O Hf Hf O Hf O O O O Hf O O O O O O O O Tm O Y Tm O O O O O Y Tm O Y O Y Tm", "tags": "00011100100010000111001100100010110000110000111000011111110011111011111012211122112222122111112111222211121111111112222122222211112121212212222211111111111111111111", "positions_angstrom": [[5.39, 8.342, 5.75], [2.246, 3.444, 5.834], [2.34, 6.485, 7.818], [3.622, 8.797, 10.852], [9.148, 5.243, 10.534], [9.412, 1.409, 12.074], [1.194, 2.421, 5.116], [0.856, 8.887, 6.333], [8.934, 4.103, 9.406], [4.861, 2.137, 6.449], [2.404, 6.354, 6.189], [0.125, 1.775, 7.442], [9.454, 9.757, 10.473], [1.341, 10.381, 5.895], [5.27, 7.155, 8.066], [6.27, 3.005, 6.461], [5.158, 4.375, 8.309], [1.356, 4.766, 11.232], [2.139, 0.946, 10.898], [8.575, 1.813, 14.518], [3.773, 2.955, 5.542], [7.704, 4.504, 8.344], [0.179, 6.633, 12.324], [8.846, 3.941, 12.893], [3.962, 6.274, 5.82], [1.108, 8.76, 7.93], [2.595, 7.996, 9.923], [6.443, 4.4, 7.313], [5.823, 9.786, 6.364], [7.312, 9.922, 5.775], [7.182, 0.423, 10.093], [1.628, 7.661, 5.594], [8.515, 2.405, 13.052], [7.065, 1.935, 10.641], [0.986, 2.712, 8.422], [5.941, 8.342, 8.921], [6.418, 5.698, 6.321], [5.719, 9.681, 7.993], [5.141, 8.515, 10.312], [3.373, 10.421, 10.64], [4.353, 1.982, 8.0], [0.433, 1.247, 5.938], [5.031, 0.62, 5.89], [8.786, 10.09, 6.328], [9.981, -0.078, 11.871], [8.133, 7.553, 14.28], [3.547, 8.169, 12.33], [1.553, 7.498, 8.832], [9.752, 8.802, 6.065], [9.444, 0.815, 5.476], [1.853, 4.984, 5.499], [2.663, 3.827, 11.392], [0.122, 5.839, 10.921], [8.419, 9.151, 14.14], [3.991, 0.538, 13.511], [3.341, 3.759, 9.925], [3.179, 0.426, 14.961], [5.61, 2.557, 10.248], [0.121, 3.906, 9.069], [8.699, 10.322, 7.943], [7.522, 8.387, 9.278], [7.061, 9.863, 13.697], [6.989, 2.126, 12.274], [0.385, 6.752, 9.611], [1.572, 1.68, 9.548], [2.088, 3.343, 7.433], [2.55, 2.248, 11.829], [8.238, 9.863, 9.43], [4.585, 3.128, 9.13], [8.318, 2.735, 9.994], [1.622, 0.084, 15.122], [5.295, 6.881, 6.464], [8.998, 7.291, 19.855], [7.908, 0.323, 23.612], [7.58, 9.073, 21.798], [2.263, 5.462, 18.978], [3.945, 7.729, 16.473], [10.608, 9.054, 18.185], [10.349, 0.328, 23.561], [5.051, 9.079, 21.602], [7.629, 9.126, 18.461], [6.981, 4.097, 16.252], [1.218, 3.823, 22.087], [2.657, 3.822, 23.614], [5.098, 7.327, 23.56], [9.054, 5.573, 23.187], [6.444, 3.937, 19.995], [7.908, 3.823, 23.616], [2.331, 2.073, 21.799], [0.244, 2.22, 19.144], [5.502, 5.418, 19.035], [5.443, 8.62, 17.5], [3.63, 3.063, 17.246], [3.782, 10.072, 19.488], [2.658, 0.322, 23.613], [2.389, 2.042, 18.596], [8.852, 4.586, 15.711], [9.172, 0.885, 18.853], [7.58, 2.074, 21.8], [3.802, 5.572, 23.188], [3.803, 9.071, 23.187], [6.468, 3.824, 22.088], [3.58, 1.969, 15.526], [9.561, 5.415, 19.684], [9.243, 9.238, 19.539], [2.33, 9.073, 21.799], [1.07, 0.313, 20.0], [6.098, 7.229, 19.974], [10.564, 2.706, 17.186], [1.017, 4.024, 19.995], [0.276, 5.711, 18.188], [3.748, 4.169, 19.393], [7.111, 5.808, 17.65], [9.035, 3.51, 19.413], [3.908, 1.557, 19.808], [1.217, 0.323, 22.088], [9.054, 2.073, 23.189], [10.349, 3.828, 23.558], [10.303, 2.08, 21.603], [5.162, 4.336, 17.209], [7.909, 7.323, 23.613], [1.218, 7.323, 22.085], [9.053, 9.073, 23.188], [2.658, 7.321, 23.611], [10.302, 9.082, 21.602], [10.302, 5.582, 21.602], [5.729, 9.085, 19.346], [6.357, 0.391, 20.056], [5.026, 1.944, 18.344], [0.313, 4.8, 16.3], [2.33, 5.571, 21.799], [1.953, 9.118, 19.218], [6.468, 7.323, 22.087], [10.298, 6.734, 15.738], [6.467, 0.322, 22.087], [8.957, 9.564, 15.668], [7.581, 5.572, 21.801], [10.349, 7.328, 23.558], [1.642, 7.278, 19.973], [3.803, 2.072, 23.189], [5.053, 2.079, 21.605], [5.098, 3.827, 23.56], [5.099, 0.324, 23.559], [5.052, 5.582, 21.604], [4.072, 9.678, 15.552], [9.672, 9.444, 13.119], [2.44, 8.75, 17.392], [3.537, 4.461, 12.594], [9.134, 1.248, 16.397], [7.466, 2.379, 17.068], [7.335, 7.756, 16.608], [7.318, 2.142, 19.173], [1.074, 0.039, 11.672], [0.931, 4.841, 14.398], [3.847, 6.567, 18.265], [5.519, 7.394, 15.238], [2.274, 4.565, 17.094], [0.748, 8.661, 15.964], [9.328, 5.765, 13.897], [6.034, 3.74, 14.602], [4.797, 2.62, 13.418], [2.519, 7.335, 15.055], [5.122, 8.989, 13.744], [2.18, 6.186, 13.349]]}, "notes_on_the_results": {"known_limit": "Where our DFT code holds a lanthanide's 4f shell in the core, it uses pslibrary's PAW files with an added f projector. That projector was set by agreement with VASP, so a repeat in VASP isn't wholly independent. "}, "run_times": ["melt and quench of 2 cells with the learned potential PET-MAD, 64 runs (164 atoms): 2,358 to 5,002 s each on 4 vCPUs (AMD EPYC, Intel Xeon).", "r²SCAN relaxation in our DFT code, 128 runs (164 atoms): 153 to 1,364 s each on 16 vCPUs (AMD EPYC, Intel Xeon).", "HSE06 single point in our DFT code, 4 runs (164 atoms): 832 to 1,126 s each on 16 vCPUs (AMD EPYC, Intel Xeon)."]}